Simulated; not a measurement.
{"formula": "CoS2", "space_group": "Pa-3", "property": "relaxed structure and ground state", "method": {"name": "r²SCAN", "program": "ABINIT 10.8.3", "in_general": "The crystal is relaxed with density functional theory in ABINIT, a plane-wave PAW code, using r²SCAN, a meta-GGA functional, with spin. DFT starts from a learned potential's guess (PET-MAD or PET-OMat) where that lies near the starting structure, and from the starting structure too where the guess goes far. A few collinear magnetic orders are tried wherever a moment survives, and the relaxation keeps the starting symmetry unless such an order lowers it. All this is at 0 K, for perfectly ordered crystals, without zero-point energy, spin–orbit coupling, a Hubbard U or long-range dispersion forces. ABINIT's PAW files are the JTH set, which was made with PBE.", "caveats": ["The ground state's runs didn't search the filling of the open d or f shell, so a state of lower energy, perhaps with a gap, may have been missed."]}, "caution": "Some of these results are doubtful; see the notes after them.", "values": {"volume_Å3_per_atom": 14.11, "density_g_per_cm3": 4.83, "formation_energy_eV_per_atom": -0.461, "band_gap_eV": 0.0, "magnetic_order": "ferromagnetic", "net_spin_moment_μB_per_formula_unit": 1.0, "largest_atomic_spin_moment_μB": 1.05}, "structure": {"cell": {"a": 5.533}, "sites": [["Co", "4a", 0, 0, 0], ["S", "8c", 0.3902, 0.3902, 0.3902]], "relaxed_in": "r²SCAN", "starting_structure": "a measured one from the Crystallography Open Database", "before_relaxation": {"space_group": "Pa-3", "cell": {"a": 5.538}, "sites": [["Co", "4a", 0, 0, 0], ["S", "8c", 0.3899, 0.3899, 0.3899]]}}, "measured": ["Measured at an unlisted temperature: a = 5.538 Å (Nowack et al., Acta Crystallographica B, 1991; COD 9007682). The relaxed volume is 0.3% smaller. In the measured cell, the relaxed fractional coordinates put every atom within 0.01 Å of its measured place."], "notes_on_the_results": {"notes": ["Relaxed CoS₂: space group Pa-3, 12 atoms in the primitive cell, 14.11 Å³ per atom, 4.83 g/cm³", "Neighbours: Co has 6 S at 2.32 Å [CoS₆ octahedron, angles 86 to 94°]. S has 1 S at 2.10 Å and 3 Co at 2.32 Å. The shortest Co–Co distance is 3.91 Å.", "Formation energy: −0.461 eV per atom, from ferromagnetic fcc Co (space group Fm-3m, lower in r²SCAN than its usual form) and orthorhombic S₈ (space group Fddd).", "Magnetism: ferromagnetic, with a net moment of 1.00 μB per formula unit (μ₀M = 0.275 T). The moments within atomic spheres, whose radii are about 0.4 of each atom's shortest bond and so grow with it, are Co 1.05 μB.", "This is the lowest state found from 13 collinear starts (one more did not converge). On the structure relaxed from parallel spins, rougher runs with fewer k-points give the states these energies in meV per Co, by the share of Co–Co pairs that are opposed: parallel, −268; 1/3 at 3.87 Å and 1/3 at 5.47 Å, −207; half at 3.87 Å and 2/3 at 5.47 Å, −178; half at 3.87 Å and all at 5.47 Å, −159; no moments, 0. With each relaxed and with the full k-points, the best other state lies 49 meV per Co higher.", "The Co ions lie on a symmetry axis with their d level partly filled, and no run started from a Jahn–Teller distortion that alternates from ion to ion. So r²SCAN could have missed a gap that needs such a distortion, or an order of the orbitals or charges.", "Band gap (r²SCAN): none, so it is a metal. The density of states at the Fermi level, averaged over about 0.1 eV, is 0.32 per eV per atom. Its spin polarisation is 100%, in favour of the majority spin. It is a half-metal: the minority spin has a gap of 1.84 eV, with the Fermi level 1.21 eV above the gap's lower edge."]}, "run_times": {"this_calculation": ["ABINIT, r²SCAN single point, 19 runs: from 81 s (12 atoms, 128 k-points, light settings) to 7.3 h (24 atoms, 4×4×4 k-mesh, spin-polarised, light settings) on 16 vCPUs, summing to 14 h.", "The learned potential PET-OMat, finite-difference Hessian to precondition DFT's relaxation, 6 runs: from 8 s (12 atoms) to 12 s (24 atoms) on 4 vCPUs, summing to 61 s.", "ABINIT, r²SCAN relaxation, 5 runs: from 5.7 min (12 atoms, 128 k-points, 4 steps) to 6.6 h (24 atoms, 64 k-points, spin-polarised, 8 steps) on 16 vCPUs (AMD EPYC), summing to 11 h.", "ABINIT, r²SCAN relaxation, unfinished (24 atoms, 64 k-points, spin-polarised): 8.0 h on 16 vCPUs (AMD EPYC).", "ABINIT, r²SCAN single point, unfinished, 2 runs (24 atoms, spin-polarised): 1.9 h (144 k-points) and 8.0 h (64 k-points, light settings) on 16 vCPUs (AMD EPYC).", "ABINIT, r²SCAN single point with band energies (12 atoms, 250 k-points, bands at 74 k-points, spin-polarised): 8.4 min on 16 vCPUs (AMD EPYC).", "Together these used 685 vCPU-hours."]}}